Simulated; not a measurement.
{"formula": "SrAgBi", "space_group": "Pnma", "property": "electric field gradients and quadrupole couplings", "method": {"name": "r²SCAN+rVV10", "program": "dft", "known_error": "In our tests on 74 crystals, 83 quadrupole couplings of various elements lay typically 10% from the measured ones, and within 25% four times in five, though small ones can be far off."}, "notes": ["The gradients are for atoms at rest. Vzz is the tensor's principal value of largest size. A coupling is the size of eQVzz/h, for the isotope's tabulated quadrupole moment Q (Stone, IAEA, INDC(NDS)-0833, 2021, and for Bi arXiv:2503.19488). The gradients are calculated with harder PAW data than usual, which can change the gradients at elements other than Bi by about a tenth.", "Spin–orbit coupling is left out, which can move the gradients at and beside Bi. In our tests it moved some heavy elements' by next to nothing, and Bi's in Bi₂Se₃ by over half."], "caution": "The crystal's structure or ground state is in some doubt; see the notes after the results.", "structure": {"cell": {"a": 8.206, "b": 4.921, "c": 8.519}, "sites": [["Sr", "4c", 0.0019, 0.25, 0.2141], ["Ag", "4c", 0.1866, 0.25, 0.5812], ["Bi", "4c", 0.279, 0.25, 0.9084]], "relaxed_in": "r²SCAN+rVV10", "starting_structure": "a calculated one from the Alexandria database"}, "values": {"sites": {"Sr": {"Vzz_1e21_V_per_m2": -0.84, "asymmetry": 0.72, "isotope": "87Sr", "quadrupole_coupling_size_MHz": 6.22, "highest_NQR_line_MHz": 0.992}, "Ag": {"Vzz_1e21_V_per_m2": 6.68, "asymmetry": 0.06}, "Bi": {"Vzz_1e21_V_per_m2": -27.5, "asymmetry": 0.33, "Vzz_axis": "at 85° to its shortest bond (to Ag)", "isotope": "209Bi", "quadrupole_coupling_size_MHz": 281, "highest_NQR_line_MHz": 46.4}}}, "ground_state": {"method": "r²SCAN+rVV10", "program": "dft", "energy_above_hull_meV_per_atom": 6, "magnetic_order": "none"}, "notes_on_the_results": {"notes": ["By Löwdin's projections, Bi's p orbital along the axis of Vzz holds 1.41 electrons, and the two across it 1.30 each on average. These counts move charge from anions to cations, so they compare only between sites with like neighbours, and to about 0.03 electron. In our tests an imbalance of under 0.2 electron followed the gradient poorly.", "The remaining notes are on the crystal's structure and ground state.", "Started from a learned potential's guess instead, DFT relaxes the crystal into another form, with space group P6_3/mmc and 29.54 Å³ per atom, which is 6 meV per atom lower.", "The crystal lies 6 meV per atom above another structure of this formula, a measured one (COD 1509243) in space group P6_3/mmc.", "The ground state's bands, in r²SCAN+rVV10, touch or overlap only slightly, and that functional can close a real gap.", "Spin–orbit coupling takes the ground state's density of states at the Fermi level from 0.01 to 0.05 per eV per atom."]}, "run_times": {"this_property": ["r²SCAN+rVV10 single point with electric field gradients (12 atoms, 128 k-points, 800 eV cutoff): 51 s on 4 vCPUs (AMD EPYC).", "r²SCAN+rVV10 single point (12 atoms, 128 k-points): 25 s on 4 vCPUs (AMD EPYC).", "Together these used 5.1 vCPU-minutes."]}}